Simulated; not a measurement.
{"formula": "Sc7CBr12", "space_group": "R3", "property": "effective masses", "method": {"name": "r²SCAN+rVV10 without spin–orbit coupling or phonons, as the bare bands' conductivity masses, averaged over each edge's carriers at 300 K", "program": "The DFT code and BoltzTraP2 26.3.1", "known_error": "We have no test on magnets or on bands as narrow as its electrons' and holes', whose masses depend strongly on the functional, and whose real carriers often hop as small polarons."}, "notes": ["A carrier's mass is the harmonic mean over directions.", "The distance to the next band is the least at one k-point, among the states within 0.1 eV of the edge.", "The masses are averaged over magnetic domains.", "The moments are held in their order, which a real crystal may have lost at 300 K. Another order, even of nearly the same energy, can halve or double a heavy mass.", "The magnetic cell is 4 times as large as the crystal's primitive cell. That folds the bands, so the next band can be the same one, brought from another wavevector.", "The remaining notes are on the crystal's structure and ground state.", "r²SCAN+rVV10 can choose the wrong magnetic order, or give one to a crystal that really has none."], "caution": "Some of these results are doubtful; see the notes after them.", "values": {"electron_mass_mₑ": 10, "electron_masses_by_direction_mₑ": {"in the ab plane": 12, "along c": 8.5}, "electron_density_of_states_mass_mₑ": 6.2, "effective_density_of_conduction_states_at_300_K_per_cm3": 3.9e+20, "distance_to_the_next_conduction_band_of_its_spin_eV": 0.0, "hole_mass_mₑ": 9.4, "hole_masses_by_direction_mₑ": {"in the ab plane": 7.7, "along c": 17}, "hole_density_of_states_mass_mₑ": 4.9, "effective_density_of_valence_states_at_300_K_per_cm3": 2.8e+20, "distance_to_the_next_valence_band_of_its_spin_eV": 0.0}, "structure": {"cell": {"a": 13.612, "c": 9.176}, "sites": [["Sc", "3a", 0, 0, 0], ["Sc", "9b", 0.0425, 0.8914, 0.3304], ["Sc", "9b", 0.1562, 0.0442, 0.6136], ["C", "3a", 0, 0, 0.4794], ["Br", "9b", 0.0239, 0.4384, 0.1393], ["Br", "9b", 0.0506, 0.8741, 0.8114], ["Br", "9b", 0.102, 0.7444, 0.1444], ["Br", "9b", 0.1892, 0.0542, 0.1426]], "relaxed_in": "r²SCAN+rVV10", "starting_structure": "a calculated one from the Materials Project"}, "ground_state": {"method": "r²SCAN+rVV10", "program": "dft", "energy_above_hull_meV_per_atom": 0, "magnetic_order": "antiferromagnetic", "kind_of_order_is_decided_in_this_method": false}, "notes_on_the_results": {"notes": ["The gap of these bands, 0.10 eV, is well under HSE06's, 0.55, so their edges may be other states than the real ones, or have other shapes.", "The remaining notes are on the crystal's structure and ground state.", "The magnetic order is undecided, since the lowest states are too close to rank with confidence.", "In its magnetic order, a distortion shifts atoms by up to 0.02 Å, which is averaged out in the structure that is given.", "In r²SCAN+rVV10, a gap as narrow as this crystal's is often half the real one, or less."]}, "run_times": {"this_property": ["r²SCAN+rVV10 single point with band energies, 8 runs (80 atoms, 64 k-points, spin-polarised): from 7.7 min (bands at 1 k-point) to 23 min (bands at 160 k-points) on 32 vCPUs (AMD EPYC), summing to 2.0 h.", "BoltzTraP2, band interpolation and Boltzmann transport (80 atoms, 34 bands, 162 irreducible k-points): 5 s on 4 vCPUs (AMD EPYC).", "Together these used 63 vCPU-hours."]}}